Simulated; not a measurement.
{"material": "amorphous SiO₂/largely crystalline HfO₂ with an oxide layer of 75% Ca and 25% W", "family": "dipole layers between amorphous silica and largely crystalline hafnia", "design": {"dopant": "W", "codopant": "Ca", "share": 75}, "added_cations_1e14_per_cm2": {"Ca": 5.44, "W": 1.81}, "method": "Learned potentials made this structure. NEP89 quenched the two films, and PET-MAD relaxed them, and then, with every mass set to 25 u, melted the middle of the stack at 5000 K, held it at 3200 K for 4.5 ps, cooled it to 1400 K in 9 ps and then to 100 K, and relaxed it. r²SCAN at 500 eV (PAW, Γ point, dipole correction) then relaxed it for up to 12 steps, towards 0.12 eV/Å. Atoms tagged 0 stayed where the potentials put them, and those tagged 2 moved as one body. The undoped stacks' and crystalline oxides' values were calculated beforehand in the DFT code, with the same PAW files. A threshold shift is the vacuum step of a blank, which is the same stack with a layer of HfO₂, less this stack's.", "check_against_measurements": "This method missed its check: for six elements, differences between mean shifts were 0.32 V off, where 0.25 was allowed and predicting no change gives 0.44. That supports a large change's direction, and not its size. The other quantities are unchecked. No measured shift was compared for Ca. No measured shift was compared for W.", "limits": "There is no silicon channel, gate metal or fixed charge, and the layer was put at the interface by hand. The potentials have no explicit long-range electrostatics. PET-MAD's energies favour large dipoles more than r²SCAN's do, so it probably exaggerates differences between layers. The slab's free faces can set its gap. The melt's height is fixed by an assumed volume for each oxide, which the added thickness mostly repeats.", "note": "This is one small glass. Its step scatters from glass to glass by 0.6 to 1.2 V, depending on the layer, so only the mean of many is a prediction. A state's shares are as the DFT code divides it among the atoms, and another division would give other shares.", "zero_of_the_shifts": "The blank only adds HfO₂ to HfO₂, which should shift nothing, yet its vacuum step lies 0.26 ± 0.05 V from that of the stack with no layer, for an unknown cause. So the zero of these shifts is unsure by about that much, and those from the blank were mostly more negative than the measured ones.", "threshold_shift_of_all_cells_V": {"mean": -0.67, "standard_error": 0.084, "cells": 128, "mean_from_the_stack_with_no_layer": -0.406}, "r2SCAN": {"vacuum_step_hafnia_less_silica_eV": 1.224, "slab_gap_eV": 2.904, "highest_filled_state_shares": {"O": 0.95, "Si": 0.0, "Hf": 0.05, "Ca": 0.0, "W": 0.0}, "lowest_empty_state_shares": {"O": 0.4, "Si": 0.01, "Hf": 0.04, "Ca": 0.02, "W": 0.54}, "threshold_shift_V": -2.901, "largest_force_left_eV_per_angstrom": 0.118, "dopants": {"Ca": {"effective_coordination_number": 4.99, "oxygen_bond_angstrom": 2.36, "share_of_its_oxygens_on_Si": 0.37, "share_of_its_oxygens_on_Hf": 0.57}, "W": {"effective_coordination_number": 4.36, "oxygen_bond_angstrom": 1.816, "share_of_its_oxygens_on_Si": 0.22, "share_of_its_oxygens_on_Hf": 0.44}}, "Si_O_Si_bridges": 42, "oxygens_on_one_Si": 12, "O_O_bonds": 0}, "structure_from_the_learned_potentials": {"cell_angstrom": [10.5, 10.5, 29.0], "elements": "O O O O Si O O Si Si Si O O Si O O O O Si Si O O O O O Si Si O Si O O O O O Si Si Si O Si Si Si Si O O O O O O Si O O O O O O O O O O Si Si Si O O Si O O Si O O O Si O O O Hf O O Hf O O O Hf O O Hf O Hf Hf O O O O Hf Hf Hf O O O Hf Hf O O O O O O O Hf Hf Hf Hf O O Hf Hf O O O O Hf O O Hf Hf O Hf O Hf O O O Hf O O O O O O Hf O O O O O Ca W O Ca Ca O Ca O O O Ca O O O O O O Ca O W", "tags": "01001011111001110110111010011010100000000111001001101010000100000110111021211212122221222112111221122222221111111222111112112112121212122222121111111111111111111111", "positions_angstrom": [[6.782, 2.084, 7.461], [10.388, 7.557, 12.52], [2.41, 1.189, 8.258], [6.141, 0.869, 5.221], [8.868, 4.889, 17.844], [6.708, 7.78, 6.489], [3.244, 9.005, 12.933], [10.348, 2.0, 10.971], [10.283, 5.011, 9.76], [4.809, 8.836, 13.021], [5.052, 7.368, 12.179], [4.824, 8.987, 5.342], [7.979, 6.825, 6.907], [5.403, 2.208, 11.876], [4.396, 6.192, 9.971], [8.918, 8.427, 10.617], [10.348, 5.186, 8.143], [2.366, 0.516, 9.74], [8.294, 7.204, 9.786], [9.706, 1.882, 7.863], [9.911, 2.17, 12.499], [7.902, 8.293, 13.122], [8.863, 5.721, 10.179], [5.014, 4.557, 7.658], [5.21, 0.757, 11.152], [10.426, 5.354, 6.527], [1.465, 5.712, 6.076], [0.371, 6.006, 12.43], [2.054, 9.409, 9.391], [2.702, 5.34, 8.353], [10.286, 3.469, 10.226], [10.083, 3.88, 5.971], [8.082, 4.097, 16.586], [9.359, 0.531, 8.698], [7.016, 2.098, 5.848], [4.957, 0.007, 5.949], [5.346, 5.989, 5.399], [6.513, 0.741, 8.318], [1.21, 9.049, 7.981], [5.143, 7.518, 6.009], [9.977, 2.309, 6.317], [6.749, 7.066, 10.194], [9.142, 7.501, 15.643], [9.932, 4.864, 12.956], [9.336, 6.486, 6.032], [7.905, 10.429, 8.336], [3.727, 0.531, 10.569], [2.366, 6.455, 7.226], [0.948, 1.643, 5.982], [5.576, 10.059, 12.183], [6.162, 0.912, 9.864], [7.331, 5.355, 7.097], [1.303, 1.315, 10.664], [8.602, 1.874, 5.508], [4.215, 3.618, 9.948], [1.222, 7.476, 7.771], [6.362, 3.542, 5.448], [3.753, 7.246, 6.872], [2.174, 0.802, 6.662], [5.616, 6.36, 11.06], [5.979, 4.816, 6.378], [10.334, 9.829, 8.257], [5.356, 10.391, 7.547], [4.13, 4.898, 8.974], [1.809, 9.721, 6.634], [10.12, 5.674, 17.268], [4.659, 3.634, 11.55], [3.577, 0.885, 5.842], [9.303, 1.011, 10.22], [5.913, 4.821, 11.58], [9.177, 8.589, 12.217], [8.545, 7.534, 8.227], [7.72, 5.674, 21.952], [9.492, 1.566, 20.183], [2.468, 6.794, 22.249], [2.533, 6.947, 20.042], [7.839, 6.091, 18.27], [9.47, 1.542, 22.25], [2.274, 6.077, 16.858], [7.718, 8.201, 21.76], [5.075, 4.083, 16.44], [4.218, 4.21, 23.349], [4.21, 2.953, 21.766], [5.969, 8.166, 23.712], [2.468, 1.545, 22.25], [0.638, 8.069, 17.582], [5.971, 6.792, 22.244], [4.218, 9.459, 23.347], [2.471, 5.36, 23.779], [6.061, 0.434, 16.098], [1.736, 6.088, 13.267], [0.716, 8.2, 21.763], [9.11, 7.762, 17.7], [2.838, 0.534, 18.251], [4.499, 3.069, 19.677], [5.972, 5.358, 23.773], [0.717, 2.951, 21.768], [0.937, 1.203, 18.213], [5.026, 9.29, 16.679], [5.97, 1.542, 22.249], [9.47, 2.915, 23.721], [2.466, 8.167, 23.718], [5.969, 0.106, 23.776], [2.47, 0.108, 23.777], [4.218, 0.428, 21.957], [7.718, 2.95, 21.765], [5.915, 1.685, 20.166], [1.158, 6.416, 18.65], [7.693, 2.534, 19.62], [0.661, 2.63, 19.531], [4.037, 8.347, 19.662], [3.349, 10.372, 16.399], [4.76, 9.964, 18.594], [0.719, 9.456, 23.348], [7.72, 9.455, 23.346], [9.47, 0.105, 23.777], [2.572, 1.944, 20.122], [4.526, 7.546, 17.808], [5.705, 7.015, 20.071], [7.96, 0.223, 16.746], [9.961, 7.127, 19.612], [7.72, 0.426, 21.959], [2.942, 4.278, 17.143], [5.741, 5.952, 18.424], [9.468, 8.164, 23.715], [7.324, 7.515, 14.906], [9.265, 3.836, 18.996], [7.721, 4.208, 23.345], [7.692, 1.722, 17.876], [9.468, 5.358, 23.775], [2.412, 9.593, 19.563], [0.72, 4.207, 23.352], [4.065, 4.867, 18.854], [5.968, 2.918, 23.717], [6.235, 6.238, 16.223], [0.72, 0.424, 21.958], [0.721, 5.672, 21.959], [2.468, 2.917, 23.722], [9.471, 6.791, 22.246], [4.21, 8.202, 21.763], [8.987, 9.687, 18.159], [4.218, 5.676, 21.958], [0.574, 9.476, 14.785], [6.363, 4.052, 19.245], [2.622, 7.452, 11.57], [6.62, 4.467, 15.547], [1.424, 1.368, 13.994], [4.398, 1.885, 15.504], [1.624, 3.655, 13.628], [3.489, 3.944, 12.515], [1.0, 7.31, 15.407], [0.823, 5.82, 10.776], [5.44, 8.59, 14.513], [6.457, 3.114, 14.382], [8.037, 3.799, 12.7], [2.594, 3.295, 15.54], [7.281, 5.544, 14.136], [3.857, 2.306, 17.922], [9.145, 0.895, 15.183], [7.135, 8.685, 16.675], [1.468, 4.236, 18.639], [0.17, 9.526, 19.793], [9.825, 10.054, 12.462], [10.472, 0.402, 14.019]]}, "structure_after_r2SCAN": {"cell_angstrom": [10.5, 10.5, 29.0], "elements": "O O O O Si O O Si Si Si O O Si O O O O Si Si O O O O O Si Si O Si O O O O O Si Si Si O Si Si Si Si O O O O O O Si O O O O O O O O O O Si Si Si O O Si O O Si O O O Si O O O Hf O O Hf O O O Hf O O Hf O Hf Hf O O O O Hf Hf Hf O O O Hf Hf O O O O O O O Hf Hf Hf Hf O O Hf Hf O O O O Hf O O Hf Hf O Hf O Hf O O O Hf O O O O O O Hf O O O O O Ca W O Ca Ca O Ca O O O Ca O O O O O O Ca O W", "tags": "01001011111001110110111010011010100000000111001001101010000100000110111021211212122221222112111221122222221111111222111112112112121212122222121111111111111111111111", "positions_angstrom": [[6.782, 2.084, 7.461], [10.552, 7.646, 12.358], [2.41, 1.189, 8.258], [6.141, 0.869, 5.221], [9.518, 5.439, 17.53], [6.708, 7.78, 6.489], [3.38, 9.034, 12.991], [10.382, 2.042, 10.914], [10.33, 5.064, 9.757], [4.952, 8.881, 13.017], [5.122, 7.41, 12.145], [4.824, 8.987, 5.342], [7.979, 6.825, 6.907], [5.399, 2.222, 11.891], [4.48, 6.224, 9.905], [9.052, 8.538, 10.524], [10.348, 5.186, 8.143], [2.39, 0.526, 9.735], [8.361, 7.284, 9.809], [9.706, 1.882, 7.863], [9.995, 2.239, 12.437], [8.154, 8.671, 13.017], [8.936, 5.801, 10.226], [5.014, 4.557, 7.658], [5.232, 0.789, 11.141], [10.426, 5.354, 6.527], [1.465, 5.712, 6.076], [0.59, 6.122, 12.327], [2.066, 9.414, 9.385], [2.702, 5.34, 8.353], [10.244, 3.521, 10.199], [10.083, 3.88, 5.971], [8.673, 4.651, 16.321], [9.359, 0.531, 8.698], [7.016, 2.098, 5.848], [4.957, 0.007, 5.949], [5.346, 5.989, 5.399], [6.513, 0.741, 8.318], [1.21, 9.049, 7.981], [5.143, 7.518, 6.009], [9.977, 2.309, 6.317], [6.821, 7.148, 10.213], [9.589, 7.885, 15.43], [10.224, 4.96, 12.919], [9.336, 6.486, 6.032], [7.905, 10.429, 8.336], [3.746, 0.516, 10.559], [2.366, 6.455, 7.226], [0.948, 1.643, 5.982], [5.655, 10.067, 12.084], [6.148, 1.003, 9.834], [7.331, 5.355, 7.097], [1.331, 1.383, 10.577], [8.602, 1.874, 5.508], [4.181, 3.654, 9.994], [1.222, 7.476, 7.771], [6.362, 3.542, 5.448], [3.753, 7.246, 6.872], [2.174, 0.802, 6.662], [5.678, 6.397, 11.035], [5.979, 4.816, 6.378], [10.334, 9.829, 8.257], [5.356, 10.391, 7.547], [4.13, 4.898, 8.974], [1.809, 9.721, 6.634], [10.807, 6.185, 16.974], [4.739, 3.69, 11.571], [3.577, 0.885, 5.842], [9.306, 1.058, 10.198], [6.006, 4.844, 11.483], [9.433, 8.788, 12.102], [8.545, 7.534, 8.227], [8.368, 6.344, 21.728], [10.122, 2.189, 19.96], [3.116, 7.464, 22.025], [3.194, 7.563, 19.796], [8.544, 6.656, 18.038], [10.118, 2.212, 22.026], [2.929, 6.603, 16.568], [8.366, 8.871, 21.536], [5.449, 4.496, 15.782], [4.866, 4.88, 23.125], [4.858, 3.623, 21.542], [6.616, 8.836, 23.488], [3.116, 2.215, 22.026], [1.26, 8.608, 17.239], [6.618, 7.462, 22.02], [4.865, 10.129, 23.123], [3.119, 6.03, 23.554], [6.513, 0.911, 15.771], [1.994, 6.271, 13.07], [1.363, 8.87, 21.538], [9.782, 8.325, 17.484], [3.43, 1.166, 18.047], [5.144, 3.68, 19.448], [6.619, 6.028, 23.548], [1.364, 3.621, 21.544], [1.53, 1.815, 18.051], [5.471, 9.814, 16.457], [6.617, 2.212, 22.024], [10.117, 3.585, 23.496], [3.114, 8.837, 23.494], [6.616, 0.776, 23.551], [3.117, 0.778, 23.552], [4.866, 1.098, 21.732], [8.366, 3.62, 21.54], [6.549, 2.314, 19.94], [1.857, 7.013, 18.388], [8.335, 3.13, 19.386], [1.288, 3.274, 19.328], [4.668, 8.984, 19.456], [3.819, 10.933, 16.186], [5.344, 10.584, 18.335], [1.366, 10.126, 23.123], [8.367, 10.125, 23.121], [10.117, 0.775, 23.553], [3.221, 2.58, 19.888], [5.132, 8.119, 17.634], [6.379, 7.702, 19.876], [8.374, 0.741, 16.557], [10.661, 7.731, 19.326], [8.367, 1.096, 21.734], [3.554, 4.793, 16.895], [6.443, 6.573, 18.286], [10.116, 8.834, 23.491], [7.737, 7.918, 14.864], [9.914, 4.386, 18.688], [8.368, 4.878, 23.121], [8.188, 2.28, 17.646], [10.115, 6.028, 23.55], [3.013, 10.204, 19.333], [1.367, 4.877, 23.127], [4.772, 5.443, 18.498], [6.615, 3.588, 23.492], [6.817, 6.569, 16.147], [1.367, 1.094, 21.733], [1.368, 6.342, 21.734], [3.115, 3.587, 23.498], [10.118, 7.461, 22.021], [4.858, 8.872, 21.538], [9.52, 10.231, 17.904], [4.865, 6.346, 21.733], [0.998, 9.76, 14.582], [7.029, 4.678, 19.044], [2.748, 7.693, 11.446], [7.152, 4.841, 15.268], [1.79, 1.628, 13.644], [4.784, 2.319, 15.141], [1.796, 3.906, 13.752], [3.694, 4.041, 12.65], [1.499, 7.625, 15.166], [0.946, 5.861, 10.659], [5.694, 8.771, 14.447], [7.241, 3.364, 14.236], [8.338, 4.012, 12.421], [2.876, 3.591, 15.555], [7.547, 5.939, 13.85], [4.527, 2.888, 17.7], [9.635, 1.226, 15.024], [7.581, 9.198, 16.457], [2.151, 4.874, 18.469], [0.769, 10.218, 19.577], [10.247, 10.17, 12.266], [10.851, 0.648, 13.802]]}, "run_times": ["melt and quench of 2 cells with the learned potential PET-MAD, 64 runs (164 atoms): 2,000 to 4,723 s each on 4 vCPUs (AMD EPYC, Intel Xeon).", "r²SCAN relaxation, 128 runs (164 atoms): 108 to 701 s each on 16 vCPUs (AMD EPYC, Intel Xeon).", "HSE06 single point, 4 runs (164 atoms): 412 to 460 s each on 16 vCPUs (AMD EPYC)."]}